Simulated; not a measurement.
{"material": "Ag(111) on K-ended KMgF₃(001) (cubic perovskite structure)", "family": "metal films on oxides and halides", "design": {"metal": "Ag(111)", "substrate": "KMgF3(001):K"}, "interface": "Ag(111) on K-ended KMgF₃(001) (cubic perovskite structure)", "metal_structure": "fcc", "model": "A clean film on a clean face, at 0 K. It is strained to a common cell with at least six of its atoms to a layer, and never to a smaller one or a multiple of that, even where the two lattices match, so it usually meets the face at many different sites. The work of adhesion is the work to part them, or twice the metal's surface energy if that is less. The contact angle follows from it by the Young–Dupré equation.", "method": "r²SCAN+rVV10 with PAW, in the DFT code. The learned potential PET-MAD searched for the face's reconstruction and the film's placing, and DFT relaxed the lowest that it found, with the ceramic's lower half held and the film's outer layers rigid. There is no dipole correction. Each material's crystal, the ceramic's surface energy and the metal's were calculated once beforehand, and aren't among this design's timed runs. The crystals are from the DFT code, and a surface energy whose method isn't given above is from the DFT code.", "check_against_measurements": {"summary": "The work of adhesion was compared with published wetting, mostly read at second hand (Harding 1970, Ogino 1973, Li 1992, Gladkikh 2015, and others). Nearly all is of liquid drops, whose works were divided by 0.78, the median ratio of the liquids' measured tensions to the calculated surface energies. On 46 pairs, changes were 0.73 J/m² off, against 0.84 for predicting none, but changes of substrate alone were no better than predicting none, and Fe, Co and Ni on silica came out about 1 J/m² too low. So the least change is supported only for a change of metal. A single contact angle, fitted to all pairs, does better, at 0.60. Pairs that reacted in the laboratory were left out, though some are allowed here, such as Ti on MgO. The angle was not scored, and the height and the barrier are unchecked. Three pairs that were found later, on Y₂O₃ and BaTiO₃, were missed by 0.4 to 0.6 J/m², and leave those figures nearly as they are. Only 16 of the listed crystals were compared, so the rest are unchecked, as are films of Sb, Bi and compounds.", "properties": {"work of adhesion": {"bar": "missed, with an error in a change of 0.73 J/m² where at most 0.45 was allowed, and 73% of signs right where 80% were needed", "least_change_taken_as_resolved": "0.8 J/m²"}}, "failed": {"a work of adhesion's change between two substrates": "an error in a change of 0.68 J/m², against a bar of 0.45 and 0.60 for predicting no change"}}, "known_limit": "The work to part is the strained film's, while the metal's surface energy is the unstrained one. The contact angle, the cap on the work of adhesion and any interface energy therefore mix the two, and may be biased where the strain changes the film's area by over 5%, as it does in this cell. The size of that bias wasn't calculated.", "warnings": ["This face's ending names its highest atoms, or an ionic crystal's highest cation, which needn't make up its whole outer plane."], "work_of_adhesion_J_per_m2": 0.32, "work_to_part_J_per_m2": 0.32, "work_to_part_before_sides_relax_J_per_m2": 0.36, "work_to_part_by_PET_MAD_J_per_m2": 0.11, "given_back_as_sides_relax_J_per_m2": {"film": 0.03, "ceramic": 0.0}, "contact_angle_degrees": null, "metal_surface_energy_J_per_m2": 1.24, "ceramic_surface_energy_mean_of_both_faces_J_per_m2": 0.71, "first_layer_above_highest_ceramic_atom_angstrom": 3.08, "first_layer_to_nearest_ceramic_atom": {"Ag–K": {"least_angstrom": 3.36, "mean_angstrom": 3.62, "film_atoms": 12, "film_atoms_near_the_least": 9, "near_means_within_angstrom": 0.35}, "Ag–F": {"least_angstrom": 2.51, "mean_angstrom": 3.51, "film_atoms": 12, "film_atoms_near_the_least": 1, "near_means_within_angstrom": 0.35}, "Ag–Mg": {"least_angstrom": 4.52, "mean_angstrom": 5.35, "film_atoms": 12, "film_atoms_near_the_least": 1, "near_means_within_angstrom": 0.35}}, "in_the_top_angstrom_of_a_cell_of_the_bare_face": "1 F and 1 K", "area_angstrom2": 78.5, "film_principal_strains": [-0.0278, -0.0645], "angle_as_laid_between_film_shortest_in_plane_bond_and_face_shortest_repeat_degrees": 14.0, "k_mesh": [5, 2, 1], "electron_barrier_with_HSE06_edges_eV": 5.15, "ceramic_HSE06_gap_on_its_mesh_eV": 9.71, "barrier_range_over_the_middle_atoms_eV": 0.12, "barrier_definition": "The bulk's HSE06 conduction edge, lined up on the electrostatic potential at the slab's middle atoms, less the slab's r²SCAN+rVV10 Fermi level. The range is the span of those atoms' line-ups. That span is between single sites of a thin, relaxed slab, and isn't the mean's error. In 173 test designs the innermost atoms alone moved the mean by at most about 0.25 eV.", "crystals": ["KMgF₃ is indexed in Pm-3m, with a = 3.962 Å, as DFT relaxed it. It started from the Crystallography Open Database's entry 9006966, which PET-MAD relaxed first."], "structure_relaxed_by_PET_MAD": {"cell_angstrom": [[3.962, 3.962, 0.0], [-11.886, 7.924, 0.0], [0.0, 0.0, 31.691]], "elements": ["K", "K", "K", "K", "K", "F", "F", "F", "F", "F", "Mg", "Mg", "Mg", "Mg", "Mg", "F", "F", "F", "F", "F", "F", "F", "F", "F", "F", "K", "K", "K", "K", "K", "F", "F", "F", "F", "F", "Mg", "Mg", "Mg", "Mg", "Mg", "F", "F", "F", "F", "F", "F", "F", "F", "F", "F", "K", "K", "K", "K", "K", "F", "F", "F", "F", "F", "Mg", "Mg", "Mg", "Mg", "Mg", "F", "F", "F", "F", "F", "F", "F", "F", "F", "F", "Ag", "Ag", "Ag", "Ag", "Ag", "Ag", "Ag", "Ag", "Ag", "Ag", "Ag", "Ag", "Ag", "Ag", "Ag", "Ag", "Ag", "Ag", "Ag", "Ag", "Ag", "Ag", "Ag", "Ag", "Ag", "Ag", "Ag", "Ag", "Ag", "Ag", "Ag", "Ag", "Ag", "Ag", "Ag", "Ag", "Ag", "Ag", "Ag", "Ag", "Ag", "Ag", "Ag", "Ag", "Ag", "Ag", "Ag", "Ag"], "positions_angstrom": [[-7.92, 7.924, 15.443], [-3.986, 3.988, 15.425], [-3.962, 7.928, 15.441], [-11.864, 7.902, 15.431], [0.002, 3.966, 15.45], [-5.936, 5.942, 15.494], [-1.98, 1.987, 15.552], [-1.985, 5.952, 15.495], [-5.941, 9.909, 15.493], [1.99, 1.977, 15.497], [-5.944, 5.948, 13.517], [-1.98, 1.984, 13.533], [-1.98, 5.946, 13.525], [-5.94, 9.906, 13.518], [1.982, 1.983, 13.527], [-7.923, 5.946, 13.492], [0.007, 5.945, 13.514], [-3.961, 5.944, 13.487], [-7.923, 9.908, 13.489], [-0.005, 1.984, 13.515], [-5.943, 7.926, 13.494], [-1.98, 3.959, 13.515], [-1.98, 7.926, 13.489], [-9.907, 7.926, 13.491], [1.98, 3.97, 13.518], [-7.924, 7.924, 11.52], [-3.961, 3.962, 11.52], [-3.961, 7.924, 11.52], [0.001, -0.001, 11.521], [0.002, 3.961, 11.523], [-5.944, 5.944, 11.514], [-1.981, 1.982, 11.524], [-1.974, 5.937, 11.52], [-5.943, 9.906, 11.515], [1.974, 1.989, 11.521], [-5.943, 5.943, 9.528], [-1.981, 1.981, 9.528], [-1.981, 5.943, 9.528], [-5.943, 9.905, 9.528], [1.981, 1.981, 9.528], [-7.924, 5.943, 9.528], [0.0, 5.943, 9.528], [-3.962, 5.943, 9.528], [-7.924, 9.905, 9.528], [0.0, 1.981, 9.528], [-5.943, 7.924, 9.528], [-1.981, 3.962, 9.528], [-5.943, 3.962, 9.528], [-9.905, 7.924, 9.528], [1.981, 3.962, 9.528], [-7.924, 7.924, 7.5], [-3.962, 3.962, 7.5], [-3.962, 7.924, 7.5], [0.0, 0.0, 7.5], [0.0, 3.962, 7.5], [-5.943, 5.943, 7.549], [-1.981, 1.981, 7.549], [-1.981, 5.943, 7.549], [-5.943, 9.905, 7.549], [-9.905, 9.905, 7.549], [-5.943, 5.943, 5.614], [-1.981, 1.981, 5.614], [-1.981, 5.943, 5.614], [-5.943, 9.905, 5.614], [-9.905, 9.905, 5.614], [-7.924, 5.943, 5.5], [0.0, 5.943, 5.5], [-3.962, 5.943, 5.5], [-7.924, 9.905, 5.5], [0.0, 1.981, 5.5], [-5.943, 7.924, 5.5], [-1.981, 3.962, 5.5], [-5.943, 3.962, 5.5], [-9.905, 7.924, 5.5], [1.981, 3.962, 5.5], [-7.314, 13.29, 18.871], [-14.552, 22.526, 18.814], [-9.924, 13.931, 18.209], [-5.316, 15.288, 18.882], [-16.542, 20.554, 18.926], [-13.221, 17.232, 18.8], [-8.57, 18.543, 18.872], [-7.945, 15.915, 18.927], [-15.867, 17.898, 18.87], [-11.23, 19.203, 18.936], [-10.571, 16.544, 18.864], [-13.887, 19.879, 18.87], [-6.815, 14.79, 21.383], [-18.048, 20.072, 21.37], [-9.461, 15.439, 21.345], [-8.803, 12.817, 21.336], [-16.059, 22.061, 21.372], [-12.759, 18.749, 21.374], [-12.098, 16.112, 21.35], [-7.463, 17.435, 21.346], [-15.4, 19.414, 21.378], [-14.735, 16.772, 21.374], [-10.108, 18.084, 21.377], [-13.419, 21.395, 21.36], [-6.34, 16.297, 23.838], [-5.68, 13.655, 23.838], [-8.982, 16.957, 23.838], [-8.321, 14.316, 23.838], [-7.661, 11.674, 23.838], [-12.283, 20.259, 23.838], [-11.623, 17.617, 23.838], [-10.963, 14.976, 23.838], [-14.925, 20.919, 23.838], [-14.264, 18.278, 23.838], [-13.604, 15.636, 23.838], [-16.906, 18.938, 23.838], [-7.221, 13.215, 26.191], [-14.484, 22.46, 26.191], [-9.862, 13.875, 26.191], [-5.24, 15.196, 26.191], [-16.466, 20.479, 26.191], [-13.164, 17.177, 26.191], [-8.541, 18.498, 26.191], [-7.881, 15.856, 26.191], [-15.805, 17.837, 26.191], [-11.183, 19.158, 26.191], [-10.522, 16.517, 26.191], [-13.824, 19.818, 26.191]]}, "structure_relaxed_by_DFT": {"cell_angstrom": [[3.962, 3.962, 0.0], [-11.886, 7.924, 0.0], [0.0, 0.0, 31.691]], "elements": ["K", "K", "K", "K", "K", "F", "F", "F", "F", "F", "Mg", "Mg", "Mg", "Mg", "Mg", "F", "F", "F", "F", "F", "F", "F", "F", "F", "F", "K", "K", "K", "K", "K", "F", "F", "F", "F", "F", "Mg", "Mg", "Mg", "Mg", "Mg", "F", "F", "F", "F", "F", "F", "F", "F", "F", "F", "K", "K", "K", "K", "K", "F", "F", "F", "F", "F", "Mg", "Mg", "Mg", "Mg", "Mg", "F", "F", "F", "F", "F", "F", "F", "F", "F", "F", "Ag", "Ag", "Ag", "Ag", "Ag", "Ag", "Ag", "Ag", "Ag", "Ag", "Ag", "Ag", "Ag", "Ag", "Ag", "Ag", "Ag", "Ag", "Ag", "Ag", "Ag", "Ag", "Ag", "Ag", "Ag", "Ag", "Ag", "Ag", "Ag", "Ag", "Ag", "Ag", "Ag", "Ag", "Ag", "Ag", "Ag", "Ag", "Ag", "Ag", "Ag", "Ag", "Ag", "Ag", "Ag", "Ag", "Ag", "Ag"], "positions_angstrom": [[-7.924, 7.924, 15.384], [-3.989, 3.99, 15.367], [-3.964, 7.927, 15.385], [-11.862, 7.901, 15.37], [0.001, 3.964, 15.371], [-5.934, 5.935, 15.478], [-1.983, 1.986, 15.516], [-1.983, 5.945, 15.47], [-5.952, 9.915, 15.475], [1.982, 1.98, 15.469], [-5.945, 5.945, 13.503], [-1.982, 1.983, 13.502], [-1.982, 5.944, 13.506], [-5.942, 9.905, 13.502], [1.981, 1.982, 13.506], [-7.924, 5.944, 13.479], [0.006, 5.944, 13.487], [-3.963, 5.944, 13.467], [-7.925, 9.906, 13.466], [-0.006, 1.983, 13.488], [-5.944, 7.925, 13.479], [-1.98, 3.958, 13.487], [-1.981, 7.925, 13.467], [-9.906, 7.925, 13.466], [1.98, 3.969, 13.489], [-7.924, 7.924, 11.499], [-3.964, 3.964, 11.497], [-3.963, 7.925, 11.499], [0.002, -0.001, 11.497], [-0.0, 3.963, 11.496], [-5.945, 5.946, 11.508], [-1.981, 1.981, 11.512], [-1.974, 5.937, 11.511], [-5.941, 9.904, 11.508], [1.974, 1.989, 11.511], [-5.943, 5.943, 9.528], [-1.981, 1.981, 9.528], [-1.981, 5.943, 9.528], [-5.943, 9.905, 9.528], [1.981, 1.981, 9.528], [-7.924, 5.943, 9.528], [0.0, 5.943, 9.528], [-3.962, 5.943, 9.528], [-7.924, 9.905, 9.528], [0.0, 1.981, 9.528], [-5.943, 7.924, 9.528], [-1.981, 3.962, 9.528], [-5.943, 3.962, 9.528], [-9.905, 7.924, 9.528], [1.981, 3.962, 9.528], [-7.924, 7.924, 7.5], [-3.962, 3.962, 7.5], [-3.962, 7.924, 7.5], [0.0, 0.0, 7.5], [0.0, 3.962, 7.5], [-5.943, 5.943, 7.549], [-1.981, 1.981, 7.549], [-1.981, 5.943, 7.549], [-5.943, 9.905, 7.549], [-9.905, 9.905, 7.549], [-5.943, 5.943, 5.614], [-1.981, 1.981, 5.614], [-1.981, 5.943, 5.614], [-5.943, 9.905, 5.614], [-9.905, 9.905, 5.614], [-7.924, 5.943, 5.5], [0.0, 5.943, 5.5], [-3.962, 5.943, 5.5], [-7.924, 9.905, 5.5], [0.0, 1.981, 5.5], [-5.943, 7.924, 5.5], [-1.981, 3.962, 5.5], [-5.943, 3.962, 5.5], [-9.905, 7.924, 5.5], [1.981, 3.962, 5.5], [-7.318, 13.272, 18.657], [-14.558, 22.507, 18.569], [-9.931, 13.916, 18.021], [-5.322, 15.267, 18.662], [-16.548, 20.535, 18.693], [-13.228, 17.215, 18.542], [-8.582, 18.527, 18.656], [-7.951, 15.898, 18.727], [-15.873, 17.88, 18.651], [-11.238, 19.186, 18.701], [-10.579, 16.53, 18.654], [-13.894, 19.86, 18.652], [-6.806, 14.768, 21.124], [-18.041, 20.05, 21.098], [-9.456, 15.418, 21.085], [-8.798, 12.798, 21.076], [-16.05, 22.041, 21.097], [-12.753, 18.727, 21.098], [-12.094, 16.094, 21.088], [-7.455, 17.417, 21.081], [-15.394, 19.394, 21.112], [-14.727, 16.753, 21.096], [-10.101, 18.063, 21.114], [-13.413, 21.374, 21.093], [-6.333, 16.298, 23.528], [-5.672, 13.656, 23.528], [-8.974, 16.958, 23.528], [-8.314, 14.317, 23.528], [-7.654, 11.675, 23.528], [-12.276, 20.26, 23.528], [-11.616, 17.618, 23.528], [-10.955, 14.977, 23.528], [-14.917, 20.92, 23.528], [-14.257, 18.279, 23.528], [-13.597, 15.637, 23.528], [-16.898, 18.939, 23.528], [-7.213, 13.216, 25.88], [-14.477, 22.461, 25.88], [-9.855, 13.876, 25.88], [-5.232, 15.197, 25.88], [-16.458, 20.48, 25.88], [-13.156, 17.178, 25.88], [-8.534, 18.499, 25.88], [-7.874, 15.858, 25.88], [-15.798, 17.838, 25.88], [-11.175, 19.159, 25.88], [-10.515, 16.518, 25.88], [-13.817, 19.82, 25.88]]}, "notes_on_the_results": {"why_null": "Values of contact_angle_degrees that aren't known to be sound are left out."}, "run_times": ["search of a film's placings with PET-MAD (123 atoms): 73 s on 16 vCPUs (AMD EPYC).", "r²SCAN+rVV10 relaxation of a slab, 5 runs (48 to 123 atoms): 36 to 326 s each on 16 vCPUs (AMD EPYC).", "r²SCAN+rVV10 relaxation of a joined cell (123 atoms): 429 s on 16 vCPUs (AMD EPYC).", "r²SCAN+rVV10 relaxation of a bare slab, 2 runs (75 atoms): 74 to 167 s each on 16 vCPUs (AMD EPYC, Intel Xeon).", "r²SCAN+rVV10 relaxation of a bare film in the DFT code, 2 runs (48 atoms): 82 to 253 s each on 16 vCPUs (AMD EPYC).", "r²SCAN+rVV10 single point of a crystal (5 atoms): 4 s on 16 vCPUs (AMD EPYC).", "HSE06 single point of a crystal (5 atoms): 10 s on 16 vCPUs (AMD EPYC).", "r²SCAN+rVV10 single point of a joined cell (123 atoms): 139 s on 16 vCPUs (Intel Xeon)."]}